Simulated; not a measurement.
{"formula": "Ti4VO8", "space_group": "P1", "property": "band gap and magnetic moments under pressure", "method": {"name": "r²SCAN+U (U = 1.4 eV on Ti and 1 eV on V), from cells of slightly less and more volume with the shape and atoms relaxed, at 0 K", "program": "dft", "known_error": "In our tests of r²SCAN on nine mostly stiff crystals without moments, the gap's dE/d ln V was on average 1.0 eV from the measured one and its dE/dP 7 meV per GPa, though a soft crystal's error per GPa can be many times that, and those tests say nothing of a magnet's slopes."}, "notes": ["The remaining notes are on the crystal's structure and ground state.", "In our tests on oxides, the gap in r²SCAN with a U missed measured ones by 0.5 eV on average, and was about as often too wide as too narrow.", "r²SCAN+U can choose the wrong magnetic order, or give one to a crystal that really has none.", "With a U, an order of the d orbitals can distort a crystal far more than it really does."], "structure": {"cell": {"a": 5.871, "b": 5.909, "c": 5.96, "alpha": 119.55, "beta": 118.81, "gamma": 90.3}, "sites": [["Ti", "1a", 0, 0, 0], ["Ti", "1a", 0.0239, 0.5285, 0.4903], ["Ti", "1a", 0.0529, 0.4919, 0.9843], ["Ti", "1a", 0.527, 0.0202, 0.4913], ["V", "1a", 0.5267, 0.508, 0.4905], ["O", "1a", 0.2498, 0.7675, 0.9913], ["O", "1a", 0.2534, 0.265, 0.0119], ["O", "1a", 0.2572, 0.7302, 0.4489], ["O", "1a", 0.2639, 0.2435, 0.4523], ["O", "1a", 0.7811, 0.7896, 0.5353], ["O", "1a", 0.798, 0.7412, 0.9685], ["O", "1a", 0.801, 0.2665, 0.9911], ["O", "1a", 0.8027, 0.296, 0.5287]], "relaxed_in": "r²SCAN+U (U = 1.4 eV on Ti and 1 eV on V)", "starting_structure": "a calculated one from the Alexandria database"}, "values": {"gap_slope_with_pressure_meV_per_GPa": -19.5, "gap_slope_with_log_volume_eV": 2.02, "least_direct_gap_slope_with_log_volume_eV": 2.17, "log_moment_slope_with_log_volume": 0.57, "hydrostatic_bulk_modulus_GPa": 104}, "ground_state": {"method": "r²SCAN+U", "program": "dft", "energy_above_hull_meV_per_atom": 152, "band_gap_eV": 0.61, "magnetic_order": "antiferromagnetic"}, "notes_on_the_results": {"notes": ["With 2% less and more volume (steps of 0.02 in ln V), and the shape and atoms relaxed, in the same magnetic order, the pressure changes by +2.15 and −2.00 GPa, which is a bulk modulus of 104 GPa. Each 1% of volume changes a by 0.45%, b by 0.16% and c by 0.36%, and the angles too.", "The r²SCAN+U gap changes by −40 meV when squeezed and by +41 meV when stretched, so dE/d ln V is 2.02 eV and dE/dP is −19.5 meV per GPa.", "The least direct gap changes by −44 meV when squeezed and by +43 meV when stretched, so its dE/d ln V is 2.17 eV and its dE/dP is −20.9 meV per GPa.", "The integral of the spin density's size, which is 0.37 μB per atom, changes by −1.17% when squeezed and by +1.10% when stretched, so d ln m/d ln V is 0.57.", "The remaining notes are on the crystal's structure and ground state.", "The crystal's relaxation began in space group C2/m with 13 atoms in the primitive cell, and didn't keep that symmetry."]}, "run_times": {"this_property": ["r²SCAN+U relaxation in a fixed cell, 9 runs (26 atoms, 140 k-points, spin-polarised): from 64 s (1 step) to 3.4 min (6 steps) on 16 vCPUs (AMD EPYC), summing to 22 min.", "r²SCAN+U single point with band energies, 3 runs (26 atoms, 140 k-points, bands at 38 k-points, spin-polarised): 65 to 70 s each on 16 vCPUs (AMD EPYC), summing to 3.4 min.", "Together these used 6.8 vCPU-hours."]}}